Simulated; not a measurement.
{"formula": "Ag2CrSe2F", "space_group": "Pmmn", "property": "magnetic moments under pressure", "method": {"name": "r²SCAN, from cells of slightly less and more volume with the shape and atoms relaxed, at 0 K", "program": "dft", "known_error": "In our tests of r²SCAN on three strongly magnetic metals, the net moment's fall with pressure was within 12% of the measured one in two of them, but three times too small in YFe₂, and in 29 crystals whose d ln m/d ln V was 1 or more, another meta-GGA found no magnetic order in half, and typically differed by a factor of two in the rest."}, "notes": ["The remaining notes are on the crystal's structure and ground state.", "r²SCAN can give a metal moments that are too large, or that the real one lacks, and can choose the wrong order."], "caution": "Some of these results are doubtful; see the notes after them.", "structure": {"origin_choice": 2, "cell": {"a": 3.697, "b": 4.971, "c": 11.994}, "sites": [["Ag", "2a", 0.25, 0.25, 0.0869], ["Ag", "2a", 0.25, 0.25, 0.8107], ["Cr", "2a", 0.25, 0.25, 0.4089], ["Se", "2b", 0.25, 0.75, 0.4458], ["Se", "2b", 0.25, 0.75, 0.7394], ["F", "2b", 0.25, 0.75, 0.0431]], "relaxed_in": "r²SCAN", "starting_structure": "a calculated one, made by putting other elements into a structure from the Materials Project or the Crystallography Open Database and relaxing it with the learned potential PET-OMat"}, "values": {"log_moment_slope_with_log_volume": 0.45, "hydrostatic_bulk_modulus_GPa": 72.5}, "ground_state": {"method": "r²SCAN", "program": "dft", "energy_above_hull_meV_per_atom": 224, "magnetic_order": "ferromagnetic", "kind_of_order_is_decided_in_this_method": false}, "notes_on_the_results": {"notes": ["With 2% less and more volume (steps of 0.02 in ln V), and the shape and atoms relaxed, in the same magnetic order, the pressure changes by +1.52 and −1.38 GPa, which is a bulk modulus of 72.5 GPa. Each 1% of volume changes a by 0.33%, b by 0.20% and c by 0.47%.", "The integral of the spin density's size, which is 0.60 μB per atom, changes by −0.90% when squeezed and by +0.91% when stretched, so d ln m/d ln V is 0.45. The net moment doesn't change.", "Its elastic constants didn't settle whether the structure is mechanically stable, and these results are for it with its symmetry kept.", "The remaining notes are on the crystal's structure and ground state.", "The magnetic order is undecided, since the lowest states are too close to rank with confidence.", "The ground state's bands, in r²SCAN, touch or overlap only slightly, and that functional can close a real gap."]}, "run_times": {"this_property": ["r²SCAN relaxation in a fixed cell, 6 runs (12 atoms, 378 k-points, spin-polarised): from 25 s (1 step) to 56 s (4 steps) on 16 vCPUs (AMD EPYC), summing to 4.2 min."]}}